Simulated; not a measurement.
{"formula": "InTaO4", "space_group": "Cmmm", "property": "Seebeck coefficient against doping and temperature", "of": {"carriers": "electrons"}, "method": {"name": "Boltzmann equation at a constant relaxation time, on r²SCAN's bands with spin–orbit coupling", "program": "The DFT code and BoltzTraP2 26.3.1", "known_error": "In our only tests with gaps over 1 eV in r²SCAN, on three oxides and TiCoSb, whose gaps reach 2.2 eV, it fell short of all 14 measured coefficients, typically by a third."}, "notes": ["BoltzTraP2 interpolated the bands from 217 k-points that symmetry leaves distinct, and misses further points near the edges by about 1 meV.", "Each mass is that of one parabolic band with as many electrons and the same conductivity or Seebeck coefficient.", "The values without an axis are for grains of all orientations side by side.", "While one sign of carrier conducts, the coefficient depends on how the relaxation time changes with energy, and not on its length. The second set of values has scattering in proportion to the density of states, which in doped crystals missed measurements by more, nearly always falling short, and sometimes had the wrong sign.", "Doping only moves the Fermi level in the static crystal's bands, which is crude at 10²¹ per cm³. Phonon drag and polarons are left out, and whether the crystal can be so doped or so heated isn't calculated.", "The remaining notes are on the crystal's structure and ground state.", "In a wide-gap oxide of Ti, V, Nb, Ta, Mo or W, the gap in r²SCAN is typically 0 to 15% below the measured edge of absorption, by our tests."], "caution": "The crystal's structure or ground state is in some doubt; see the notes after the results.", "values": {"net_doping_per_cm3": [1e+18, 1e+19, 1e+20, 1e+21], "seebeck_coefficient_microvolt_per_K": {"300 K": [-468, -274, -110, -43], "600 K": [-572, -375, -193, -86], "900 K": [-644, -447, -258, -120]}, "seebeck_coefficient_with_scattering_by_density_of_states_microvolt_per_K": {"300 K": [-409, -218, -64, 7], "600 K": [-501, -304, -123, -6], "900 K": [-558, -361, -172, -34]}, "seebeck_coefficient_by_axis_microvolt_per_K": {"a": {"300 K": [-458, -264, -97, -12], "600 K": [-546, -348, -162, -27], "900 K": [-598, -400, -208, -47]}, "b": {"300 K": [-466, -272, -107, -24], "600 K": [-561, -364, -180, -45], "900 K": [-617, -420, -228, -66]}, "c": {"300 K": [-474, -280, -118, -53], "600 K": [-586, -390, -209, -104], "900 K": [-668, -470, -282, -142]}}, "conductivity_over_relaxation_time_1e18_per_ohm_m_s": {"300 K": [0.035, 0.34, 3.2, 22], "600 K": [0.03, 0.3, 2.9, 21], "900 K": [0.026, 0.26, 2.5, 19]}, "conductivity_over_relaxation_time_by_axis_1e18_per_ohm_m_s": {"a": {"300 K": [0.029, 0.29, 2.4, 9.1], "600 K": [0.023, 0.22, 2.0, 8.1], "900 K": [0.016, 0.16, 1.5, 7.0]}, "b": {"300 K": [0.021, 0.21, 1.9, 10], "600 K": [0.018, 0.17, 1.6, 8.9], "900 K": [0.014, 0.14, 1.3, 7.6]}, "c": {"300 K": [0.054, 0.54, 5.2, 45], "600 K": [0.051, 0.51, 5.0, 45], "900 K": [0.048, 0.48, 4.8, 43]}}, "fermi_level_above_the_conduction_band_bottom_eV": {"300 K": [-0.08, -0.01, 0.08, 0.31], "600 K": [-0.21, -0.09, 0.05, 0.29], "900 K": [-0.38, -0.2, -0.01, 0.26]}, "conductivity_mass_in_electron_masses": {"300 K": [0.81, 0.82, 0.89, 1.3], "600 K": [0.93, 0.93, 0.99, 1.4], "900 K": [1.1, 1.1, 1.1, 1.5]}, "seebeck_mass_in_electron_masses": {"300 K": [0.82, 0.83, 0.87, 1.4], "600 K": [0.92, 0.92, 0.97, 1.5], "900 K": [1.1, 1.1, 1.1, 1.5]}, "highest_power_factor_over_relaxation_time_1e10_W_per_m_K2_s": {"300 K": 3.9, "600 K": 15, "900 K": 28}, "doping_at_that_power_factor_per_cm3": {"300 K": 1e+21, "600 K": 1e+21, "900 K": 1e+21}, "seebeck_coefficient_at_that_power_factor_microvolt_per_K": {"300 K": -43, "600 K": -86, "900 K": -120}, "with_a_coefficient_of_at_least_100_microvolt_per_K": {"highest_power_factor_over_relaxation_time_1e10_W_per_m_K2_s": {"300 K": 3.9, "600 K": 14}, "doping_at_that_power_factor_per_cm3": {"300 K": 7e+19, "600 K": 6e+20}, "seebeck_coefficient_at_that_power_factor_microvolt_per_K": {"300 K": -128, "600 K": -100}}, "gap_of_these_bands_eV": 3.05}, "structure": {"cell": {"a": 6.754, "b": 6.981, "c": 3.144}, "sites": [["In", "2a", 0, 0, 0], ["Ta", "2c", 0.5, 0, 0.5], ["O", "4h", 0.2104, 0, 0.5], ["O", "4i", 0, 0.3185, 0]], "relaxed_in": "r²SCAN", "starting_structure": "a calculated one from the Alexandria database"}, "ground_state": {"method": "r²SCAN", "program": "dft", "energy_above_hull_meV_per_atom": 52, "magnetic_order": "none"}, "notes_on_the_results": {"notes": ["The bands have a gap of 3.05 eV, against a gap of 3.05 eV without spin–orbit coupling.", "Within 0.3 eV of their bottom, the conduction bands have minima at Γ (one valley).", "The highest power factor is sought among the dopings of 10¹⁷ to 10²¹ per cm³ that give the coefficient the carriers' own sign, and leave the Fermi level within 0.5 eV of the gap. At 300, 600 and 900 K it is still rising at one of those limits. At 300 and 600 K its coefficient is under 100 μV/K in size, so the carriers' own conduction of heat would leave a poor thermoelectric.", "The remaining notes are on the crystal's structure and ground state.", "The crystal lies 52 meV per atom above another structure of this formula, a measured one (COD 4329321) in space group P2/c."]}, "run_times": {"this_property": ["r²SCAN+SOC single point with band energies, 2 runs (6 atoms, 128 k-points): 4 s (bands at 97 k-points) and 5 s (bands at 113 k-points) on 16 vCPUs (AMD EPYC).", "r²SCAN+SOC single point with band energies (6 atoms, 128 k-points, bands at 31 k-points): 21 s on 4 vCPUs (Intel Xeon).", "BoltzTraP2, band interpolation and Boltzmann transport (6 atoms, 6 bands, 217 irreducible k-points): 6 s on 4 vCPUs (Intel Xeon).", "BoltzTraP2, band interpolation and search for valleys (6 atoms, 6 bands, 217 irreducible k-points): 3 s on 4 vCPUs (Intel Xeon).", "Together these used 4.4 vCPU-minutes."]}}